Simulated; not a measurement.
{"formula": "InSiTe3", "space_group": "P-31m", "property": "electric field gradients and quadrupole couplings", "method": {"name": "r²SCAN+rVV10", "program": "dft", "known_error": "In our tests on 74 crystals, 83 quadrupole couplings of various elements lay typically 10% from the measured ones, and within 25% four times in five, though small ones can be far off."}, "notes": ["The gradients are for atoms at rest. Vzz is the tensor's principal value of largest size. A coupling is the size of eQVzz/h, for the isotope's tabulated quadrupole moment Q (Stone, IAEA, INDC(NDS)-0833, 2021).", "Spin–orbit coupling is left out, which can move the gradients at and beside In and Te. In our tests it moved some heavy elements' by next to nothing, and Bi's in Bi₂Se₃ by over half.", "The remaining notes are on the crystal's structure and ground state.", "Without spin–orbit coupling, a narrow gap in r²SCAN+rVV10 of a compound of Sb, Te, Hg or Tl can be too wide as well as too narrow.", "With spin–orbit coupling a gap in r²SCAN+rVV10 is usually too narrow, so it needn't be nearer the real one than the gap without."], "values": {"sites": {"In": {"Vzz_1e21_V_per_m2": -1.13, "asymmetry": 0.0, "Vzz_axis": "along c", "isotope": "115In", "quadrupole_coupling_size_MHz": 21.2, "highest_NQR_line_MHz": 3.53}, "Si": {"Vzz_1e21_V_per_m2": -2.73, "asymmetry": 0.0}, "Te": {"Vzz_1e21_V_per_m2": 31.5, "asymmetry": 0.01}}}, "structure": {"cell": {"a": 7.077, "c": 7.213}, "sites": [["In", "2c", "1/3", "2/3", 0], ["Si", "2e", 0, 0, 0.1602], ["Te", "6k", 0.3388, 0, 0.2626]], "relaxed_in": "r²SCAN+rVV10", "starting_structure": "a calculated one from the Materials Project"}, "ground_state": {"method": "r²SCAN+rVV10", "program": "dft", "energy_above_hull_meV_per_atom": 0, "magnetic_order": "none"}, "notes_on_the_results": {"notes": ["By Löwdin's projections, In's p orbital along the axis of Vzz holds 0.61 electrons, and the two across it 0.58 each on average. These counts move charge from anions to cations, so they compare only between sites with like neighbours, and to about 0.03 electron. So small an imbalance says little about the gradient."]}, "run_times": {"this_property": ["r²SCAN+rVV10 single point with electric field gradients (10 atoms, 150 k-points): 9 s on 4 vCPUs (AMD EPYC).", "r²SCAN+rVV10 single point (10 atoms, 150 k-points): 14 s on 4 vCPUs (AMD EPYC).", "Together these used 92 vCPU-seconds."]}}